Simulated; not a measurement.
{"formula": "MgCdTeSe", "space_group": "R3m", "property": "Raman spectrum", "method": {"name": "harmonic modes at Γ, from force constants by displacements in r²SCAN+rVV10, and Born charges and Raman tensors by perturbation theory in r²SCAN, with Placzek's formula for a powder's areas at 532 nm and 300 K, off resonance", "program": "The DFT code, with our own scripts for the modes, their symmetries and their areas", "known_error": "In our tests on 40 insulators, half of 110 measured Raman lines were met within 1.4%, and nine in ten within 7%; the line of largest area was the one that is measured strongest in 8 of 10 crystals (whose spectra we took from memory), and no efficiency was set against a measured one."}, "notes": ["Strongest means of largest area. Widths aren't calculated, and a narrow line may stand taller.", "Only a few kinds of bond are examined in naming a mode's motion, so it may also stretch others.", "Stability away from Γ wasn't calculated.", "The values leave out spin–orbit coupling.", "The remaining notes are on the crystal's structure and ground state.", "The gap in r²SCAN+rVV10 is typically 20 to 30% too narrow, by our tests.", "With spin–orbit coupling a gap in r²SCAN+rVV10 is usually too narrow, so it needn't be nearer the real one than the gap without."], "caution": "Some of these results are doubtful; see the notes after them.", "values": {"lines_allowed_by_symmetry": 6, "strongest_line_cm-1": 131, "strongest_line_percent_of_area": 75, "strongest_line_efficiency_1e-9_per_cm_per_sr": 350, "total_efficiency_1e-9_per_cm_per_sr": 460, "lines": [{"frequency_cm-1": 39, "symmetry": "E", "area_percent_of_strongest": null, "kinetic_energy_and_motion": "Se 53%, Mg 17%, Cd 17%"}, {"frequency_cm-1": 131, "symmetry": "A1", "area_percent_of_strongest": 100, "kinetic_energy_and_motion": "Te 54%, Cd 32%"}, {"frequency_cm-1": 151, "symmetry": "E", "area_percent_of_strongest": 7, "kinetic_energy_and_motion": "Cd 50%, Te 50%"}, {"frequency_cm-1": 173, "symmetry": "A1", "area_percent_of_strongest": 9, "kinetic_energy_and_motion": "Se 65%, Cd 34%; stretches Cd–Se"}, {"frequency_cm-1": 244, "symmetry": "A1", "area_percent_of_strongest": 12, "kinetic_energy_and_motion": "Mg 91%"}, {"frequency_cm-1": 248, "symmetry": "E", "area_percent_of_strongest": 5, "kinetic_energy_and_motion": "Mg 76%, Se 24%; stretches Mg–Se"}], "optical_modes_by_where_symmetry_allows_them": {"Raman and infrared": "3A1 + 3E"}, "mean_electronic_permittivity": 5.75}, "structure": {"cell": {"a": 4.409, "c": 21.656}, "sites": [["Mg", "3a", 0, 0, 0], ["Cd", "3a", 0, 0, 0.4864], ["Te", "3a", 0, 0, 0.8709], ["Se", "3a", 0, 0, 0.364]], "relaxed_in": "r²SCAN+rVV10", "starting_structure": "a calculated one from the Alexandria database"}, "ground_state": {"method": "r²SCAN+rVV10", "program": "dft", "energy_above_hull_meV_per_atom": 72, "magnetic_order": "none"}, "notes_on_the_results": {"notes": ["Its lines under 50 cm⁻¹ aren't counted among the strongest, in the shares or in the efficiencies. They lie close to the laser's own line, and their areas go nearly as the inverse square of an unsure frequency. As calculated, and in percent of the strongest line above 50 cm⁻¹, the area is 215 at 39 cm⁻¹.", "In the vibration at 131 cm⁻¹, with the largest move of an atom taken as 0.1 Å, the first-order changes of length include +0.03 Å for Mg–Se (2.63 Å long), +0.02 Å for Cd–Se (2.65 Å long), −0.07 Å for Cd–Te (2.78 Å long) and +0.06 Å for Mg–Te (2.80 Å long).", "With a least direct gap of only 1.50 eV in r²SCAN+rVV10, the Raman strengths are rough, and in our test a gap of 1.2 eV gave ZnO the wrong strongest line. They grow fast as a gap narrows, so any error in the gap shows in them, and a laser of 2.33 eV that is near the real gap, or above it, gives other strengths, by resonance.", "Polar modes are given at their transverse frequencies, with only the Raman area that is scattered within about 15 cm⁻¹ of those. Their longitudinal and oblique waves scatter at other frequencies, up to 279 cm⁻¹, and are left out of the lines, the total and the shares."]}, "run_times": {"this_property": ["r²SCAN+rVV10 finite-difference Γ-point phonons with their ground state (4 atoms, 196 k-points): 22 s on 16 vCPUs (AMD EPYC).", "r²SCAN DFPT permittivity and Born charges with their ground state (4 atoms, 196 k-points, further k-points of its own for the field's response): 46 s on 4 vCPUs (AMD EPYC).", "r²SCAN DFPT Raman tensors and χ⁽²⁾ with their ground state (4 atoms, 5×5×5 k-mesh, 10×10×10 k-mesh for the density and further k-points of its own for the field's response): 2.8 min on 16 vCPUs (AMD EPYC).", "Together these used 53 vCPU-minutes."]}}